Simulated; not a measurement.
{"formula": "K2Mo2O7", "space_group": "P-1", "property": "relaxed structure and ground state", "method": {"name": "B3LYP", "program": "dft", "in_general": "The crystal is relaxed with density functional theory in a plane-wave PAW code, using B3LYP, a hybrid functional that was fitted to molecules, with a fifth of exact exchange, with spin. DFT starts from a learned potential's guess (PET-MAD or PET-OMat) where that lies near the starting structure, and from the starting structure too where the guess goes far. A few collinear magnetic orders are tried wherever a moment survives, and the relaxation keeps the starting symmetry unless such an order lowers it. All this is at 0 K, for perfectly ordered crystals, without zero-point energy, spin–orbit coupling, a Hubbard U or long-range dispersion forces. Here r²SCAN relaxes each crystal first and searches its magnetic orders. B3LYP then relaxes it again on a coarser k-mesh, and its energy is corrected to the usual mesh by the change that r²SCAN shows between the two. In HSE06, where we tested it, that leaves an error of about 2 meV per atom in an insulator, and up to 20 in a metal. Where both functionals give a crystal no moments and a gap of over 0.15 eV, and r²SCAN shows that the coarser mesh displaces its structure, that is corrected in the same way."}, "values": {"volume_Å3_per_atom": 17.05, "density_g_per_cm3": 3.38, "formation_energy_eV_per_atom": -2.264, "band_gap_eV": 5.26, "least_direct_gap_eV": 5.28, "magnetic_order": "none"}, "structure": {"cell": {"a": 7.072, "b": 7.403, "c": 7.75, "alpha": 81.21, "beta": 69.32, "gamma": 85.75}, "sites": [["K", "2i", 0.2008, 0.3435, 0.3343], ["K", "2i", 0.2491, 0.8803, 0.0661], ["Mo", "2i", 0.2652, 0.4065, 0.7974], ["Mo", "2i", 0.3272, 0.8512, 0.5549], ["O", "2i", -0.0067, 0.5973, 0.1604], ["O", "2i", 0.1327, 0.9543, 0.7174], ["O", "2i", 0.2034, 0.7217, 0.4601], ["O", "2i", 0.3316, 0.2725, 0.9742], ["O", "2i", 0.3532, 0.6411, 0.7608], ["O", "2i", 0.3888, 0.311, 0.5909], ["O", "2i", 0.4324, 0.0351, 0.3677]], "relaxed_in": "B3LYP", "starting_structure": "a measured one from the Crystallography Open Database", "before_relaxation": {"space_group": "P-1", "cell": {"a": 6.95, "b": 7.24, "c": 7.51, "alpha": 82.5, "beta": 68, "gamma": 88}, "sites": [["K", "2i", 0.191, 0.3342, 0.3467], ["K", "2i", 0.2627, 0.8816, 0.0627], ["Mo", "2i", 0.255, 0.4122, 0.8045], ["Mo", "2i", 0.328, 0.8496, 0.5528], ["O", "2i", 0.0159, 0.5869, 0.1488], ["O", "2i", 0.1211, 0.9584, 0.7163], ["O", "2i", 0.211, 0.7072, 0.4487], ["O", "2i", 0.3221, 0.2749, 0.9817], ["O", "2i", 0.3384, 0.6463, 0.7686], ["O", "2i", 0.3829, 0.3165, 0.5852], ["O", "2i", 0.4449, 0.0365, 0.355]]}}, "measured": ["Measured at an unlisted temperature: a = 6.950 Å, b = 7.240 Å, c = 7.510 Å, α = 82.50°, β = 68.00° and γ = 88.00° (Kristallografiya 16, 742, 1971; COD 1530332). The relaxed volume is 8.0% larger. In the measured cell, the relaxed fractional coordinates put every atom within 0.17 Å of its measured place."], "notes_on_the_results": {"notes": ["Relaxed K₂Mo₂O₇: space group P-1, 22 atoms in the primitive cell, 17.05 Å³ per atom, 3.38 g/cm³", "Neighbours: K1 has 8 O (7 at 2.73 to 3.11 and 1 at 3.51 Å) [2 more O at 3.73 to 3.75 Å]. K2 has 9 O at 2.71 to 3.41 Å. Mo1 has 4 O at 1.74 to 1.84 Å [MoO₄ tetrahedron]. Mo2 has 6 O (3 at 1.72 to 1.82 and 3 at 2.10 to 2.28 Å) [MoO₆ octahedron, uneven bonds, angles 75 to 104°]. O1 has 1 Mo at 1.74 Å and 2 K at 2.71 and 2.78 Å. O2 has 1 Mo at 1.72 Å and 3 K (1 at 2.92, 1 at 3.06 and 1 at 3.51 Å). O3 and O4 have 1 Mo at 1.74 to 1.75 Å and 3 K at 2.73 to 3.11 Å. O5 has 2 Mo at 1.84 and 2.10 Å (126° apart) and 2 K at 2.98 and 3.02 Å. O6 has 2 Mo at 1.76 and 2.28 Å (142° apart) and 1 K at 2.73 Å. O7 has 2 Mo at 1.82 and 2.25 Å (104° apart) and 3 K (1 at 2.74, 1 at 3.31 and 1 at 3.41 Å). The shortest Mo–Mo distance is 3.21 Å, K–K 3.82 Å and K–Mo 3.84 Å.", "Formation energy: −2.264 eV per atom, from bcc K (space group Im-3m), bcc Mo (space group Im-3m) and O₂ molecules.", "Magnetism: no moments.", "r²SCAN had relaxed the crystal to 15.99 Å³ per atom.", "Band gap (B3LYP): 5.26 eV, indirect, from the zone-boundary point k = (0.5, 0, 0) to the zone-boundary point k = (0.5, 0.5, 0.5). The least direct gap is 5.28 eV, at a point near k = (0.26, 0.43, 0.29). On this structure r²SCAN's gap is 3.87 eV, and its least direct gap is 3.90 eV. Here k is in the reciprocal axes of the conventional cell."]}, "run_times": {"this_calculation": ["The learned potential PET-MAD, first guess at the structure, which DFT may not use (22 atoms): 13 s on 4 vCPUs (Intel Xeon).", "r²SCAN single point, 2 runs (22 atoms): 6 s (12 k-points) and 18 s (36 k-points, spin-polarised) on 4 vCPUs (AMD EPYC).", "r²SCAN single point, 2 runs (22 atoms, 120 k-points): 9 to 11 s each on 16 vCPUs (AMD EPYC).", "r²SCAN relaxation (22 atoms, 36 k-points, 7 steps): 85 s on 4 vCPUs (AMD EPYC 7R43).", "B3LYP relaxation (22 atoms, 12 k-points, 8 steps): 2.4 min on 16 vCPUs (Intel Xeon).", "r²SCAN single point with band energies, 3 runs (22 atoms, 36 k-points): from 5 s (bands at 15 k-points) to 20 s (bands at 125 k-points) on 16 vCPUs (AMD EPYC), summing to 32 s.", "B3LYP single point with band energies (22 atoms, 18 k-points, bands at 3 k-points): 28 s on 16 vCPUs (AMD EPYC).", "Together these used 67 vCPU-minutes."]}}